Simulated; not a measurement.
{"material": "amorphous Sb₂₃Se₇₇", "nominal_atomic_percent": {"Sb": 23.0, "Se": 77.0}, "how_its_cells_were_made": "A learned potential (a NEP) cooled 6 melts of about 100 atoms (starting temperature 1200 K) at 0.7 K/ps, under 0.3 GPa, and another, PET-MAD, annealed them. VASP, in r²SCAN+rVV10 without spin, then relaxed each glass's atoms and volume at 0 K. The melts were cooled under a load, which was chosen to bring six trial glasses near their measured densities. So fast a quench leaves more disorder than a real glass has, and the composition may really crystallise or unmix.", "cell": "Number 5 of 6. One cell's values scatter about the glass's.", "atoms_in_the_cell": {"Sb": 22, "Se": 75}, "structure": {"method": "A learned potential's quench, last relaxed in r²SCAN+rVV10 by our DFT code.", "cubic_cell_side_angstrom": 14.226, "positions_angstrom": {"Sb": [[9.42, 11.05, 4.13], [9.88, 7.89, 11.12], [3.88, 5.84, 1.3], [11.1, 7.73, 2.81], [13.94, 7.93, 5.98], [6.83, 9.07, 8.99], [12.28, 11.45, 7.12], [5.42, 12.05, 3.86], [5.56, 1.46, 12.99], [3.38, 7.76, 5.35], [14.05, 2.73, 9.01], [13.52, 5.71, 11.86], [11.98, 13.81, 1.46], [1.38, 11.6, 5.09], [7.5, 1.05, 4.63], [3.51, 11.49, 8.66], [13.55, 0.87, 5.69], [3.55, 1.13, 4.54], [2.74, 3.85, 12.29], [5.48, 4.47, 4.95], [9.43, 7.28, 7.14], [4.59, 11.96, 12.37]], "Se": [[0.64, 4.22, 13.97], [9.79, 0.22, 5.77], [11.76, 6.0, 7.42], [12.24, 7.14, 10.04], [5.56, 9.49, 0.92], [10.99, 2.81, 3.11], [5.5, 6.23, 7.12], [7.37, 9.65, 5.01], [3.29, 13.3, 2.9], [1.93, 1.19, 9.45], [13.47, 14.17, 13.61], [11.17, 1.99, 0.91], [9.34, 3.62, 6.89], [1.17, 6.24, 0.85], [11.0, 11.88, 11.31], [4.04, 8.27, 2.24], [3.78, 10.63, 6.2], [6.4, 5.15, 13.28], [1.69, 14.1, 6.39], [10.34, 3.93, 10.46], [8.71, 3.12, 3.38], [12.75, 10.65, 10.49], [4.04, 2.92, 6.44], [13.36, 6.14, 4.06], [1.07, 4.83, 9.94], [3.47, 9.2, 9.96], [3.14, 5.39, 3.9], [6.1, 11.6, 9.06], [6.89, 8.78, 11.64], [7.73, 2.22, 14.21], [7.46, 1.01, 9.28], [9.17, 0.96, 12.75], [12.09, 3.36, 11.84], [0.13, 0.93, 3.17], [6.98, 10.91, 12.63], [1.69, 2.64, 3.36], [9.88, 6.06, 13.03], [8.41, 6.37, 9.57], [10.73, 13.68, 9.66], [0.33, 3.22, 6.53], [5.5, 13.75, 5.89], [1.21, 7.65, 12.35], [6.71, 5.46, 1.33], [5.3, 3.75, 10.18], [4.56, 6.52, 12.84], [10.5, 2.41, 8.55], [11.5, 5.14, 5.17], [7.55, 7.94, 3.28], [4.1, 5.24, 8.78], [5.5, 2.16, 3.08], [1.24, 8.78, 3.99], [11.51, 10.41, 0.02], [10.96, 8.98, 5.15], [9.38, 9.6, 8.43], [0.94, 11.01, 13.02], [12.79, 12.28, 4.74], [9.19, 12.32, 6.5], [3.56, 10.22, 13.98], [11.93, 6.8, 13.84], [5.18, 1.48, 9.4], [7.61, 13.27, 2.87], [1.79, 6.74, 7.09], [1.25, 8.38, 10.04], [2.04, 1.36, 11.79], [12.74, 9.58, 1.85], [0.57, 10.63, 7.4], [5.52, 13.45, 0.04], [0.46, 11.96, 10.93], [7.85, 13.94, 11.29], [3.83, 2.72, 0.26], [12.81, 13.61, 8.6], [1.12, 13.0, 0.11], [7.11, 2.85, 6.8], [8.95, 9.03, 1.74], [10.07, 12.17, 0.67]]}}, "density": {"method": "The volume that VASP's r²SCAN+rVV10 gave after the learned potential's quench.", "known_error": "It was about 4% under the measured density in 32 chalcogenide glasses and films.", "g_per_cm3": 4.96}, "thermal_conductivity": {"method": "Calculated by the harmonic theory of Allen and Feldman, in r²SCAN+rVV10 without spin, by our plane-wave PAW DFT code. That relaxed the cell's atoms again at its volume, to 0.003 eV/Å, and found its force constants by perturbation theory, at 300 eV and Γ. They were interpolated to 4×4×4 wavevectors. The long-ranged forces of the Born charges are left out in this cell, where the filled and empty levels at that k-point, which may be a defect's, lie within 0.5 eV, and the levels there are smeared by 0.05 eV. A mode's diffusivity sums its couplings to the others by the heat flux, and we gave that sum's delta function a Gaussian's standard deviation of 0.35 meV, which is four spacings of the lower half of the modes. The modes have Bose–Einstein statistics, and the structure is frozen at every temperature. Anharmonicity, the long free paths of sound waves, any electrons' heat and a film's interfaces are left out.", "known_error": "It usually reads low, and it failed its check on changes. For about 35 chalcogenide glasses and films at room temperature, it gave a median of about 0.75 of the measured value, and 0.6 to 1.15 for eight in ten. Most bulk selenides read about 0.7, as did Ge₂Sb₂Te₅, the best-measured film, while one laboratory's films and two Te-rich glasses mostly read high. It followed the changes among bulk Ge–Ga–Se glasses, but among like tellurides it did worse than assuming none. Other temperatures are unchecked, and many such glasses soften or crystallise below 600 K.", "at_300_k_w_per_m_k": 0.15, "along_x_y_and_z_at_300_k_w_per_m_k": [0.167, 0.146, 0.137], "by_temperature_w_per_m_k": {"100 K": 0.138, "150 K": 0.145, "200 K": 0.148, "250 K": 0.149, "300 K": 0.15, "400 K": 0.151, "500 K": 0.151, "600 K": 0.151}}, "run_times": ["r²SCAN+rVV10 relaxation, perturbation theory and Allen–Feldman sums in our DFT code (97 atoms): 957 s on 16 vCPUs (AMD EPYC)."]}